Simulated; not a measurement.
{"formula": "Bi3(TeO6)(BO3)", "space_group": "P6_3", "property": "an insulator's gap by GW with its levels iterated, and r²SCAN's screening held", "method": {"name": "evGW₀, starting from the crystal as relaxed in r²SCAN", "program": "VASP 6.6.1; our DFT code", "as_run": ["evGW₀, by VASP on top of our DFT code's G₀W₀, on the structure that r²SCAN relaxed in our DFT code, without spin–orbit coupling or phonons. The levels in G are iterated, while the orbitals and the screening stay r²SCAN's."], "by_quantity": ["band gap, least direct gap: evGW₀"], "in_general": "The quasiparticle levels are put back into the Green's function until they reproduce themselves, while the orbitals and the screening stay r²SCAN's. That suits s and p semiconductors, and fails where r²SCAN's bands are poor. Spin–orbit coupling and phonons are left out. On nine simple solids it missed measured gaps, with phonons' effect removed, by 0.1 eV on average and 0.4 at worst. Our DFT code calculates the first step and VASP the further cycles. Our own scripts extrapolate the first step in plane waves and k-points, add the cycles' change, and interpolate onto denser bands."}, "notes": ["evGW₀, by VASP on top of our DFT code's G₀W₀, on the structure that r²SCAN relaxed in our DFT code, without spin–orbit coupling or phonons. The levels in G are iterated, while the orbitals and the screening stay r²SCAN's."], "values": {"band_gap_by_evGW₀_in_eV": 4.65, "least_direct_gap_by_evGW₀_in_eV": 4.79}, "structure": {"cell": {"a": 8.798, "c": 5.87}, "sites": [["Bi", "6c", 0.0491, 0.3466, 0], ["B", "2a", 0, 0, 0.1851], ["Te", "2b", "1/3", "2/3", 0.5275], ["O", "6c", 0.079, 0.1799, 0.6798], ["O", "6c", 0.1249, 0.5842, 0.7161], ["O", "6c", 0.2141, 0.7538, 0.3395]], "relaxed_in": "r²SCAN", "starting_structure": "a measured one from the Crystallography Open Database"}, "notes_on_the_results": {"notes": ["Band gap by evGW₀: 4.65 eV, indirect, from a point near k = (0, 0, 0.19) to Γ. At their nearest, the two edges' k-points lie 0.20 Å⁻¹ apart. The least direct gap is 4.79 eV, at a point near k = (0, 0, 0.1). Here k is in the reciprocal axes of the conventional cell.", "Between the two edge states r²SCAN gives a gap of 3.34 eV, one step of GW from it gives 4.50 and evGW₀ gives 4.65.", "One step keeps only the share Z of the correction, 0.78 at the top and 0.83 at the bottom, and iterating the levels restores part of the rest.", "Convergence: the first step is our DFT code's, extrapolated in its k-mesh and basis, with a remainder that is fitted to higher cutoffs in small cells. What the cycles add to it is VASP's, on 6 k-points with the screening cut off at 100 eV. The numerical error is about ±0.11 eV, its largest part from the first step's extrapolations.", "Spin–orbit coupling narrows r²SCAN's gap by 0.45 eV, which isn't included."], "on_the_method": {"caveats": ["The numerical error is about ±0.11 eV, its largest part from the first step's extrapolations."], "uncertainty_of_the_calculation": {"band gap": "0.11 eV"}}}, "run_times": {"this_calculation": ["Our DFT code, G₀W₀@r²SCAN quasiparticle energies with their ground state, 3 runs (28 atoms): from 46 s (2×2×2 k-mesh, 1,012 bands, 100 eV screening cutoff) to 55 s (2 k-points, 1,103 bands, 105 eV screening cutoff) on 4 vCPUs (Intel Xeon), summing to 2.5 min.", "Our DFT code, G₀W₀@r²SCAN quasiparticle energies with their ground state, 2 runs (28 atoms): 50 s (16 k-points, 1,012 bands, 100 eV screening cutoff) and 67 s (2 k-points, 2,036 bands, 165 eV screening cutoff) on 16 vCPUs.", "Our DFT code, G₀W₀@r²SCAN quasiparticle energies with their ground state (28 atoms, 2 k-points, 3,888 bands, 260 eV screening cutoff): 81 s on 60 vCPUs (AMD EPYC).", "Our DFT code, r²SCAN single point with band energies, 3 runs (28 atoms, 36 k-points): from 14 s (bands at 2 k-points) to 37 s (bands at 4 k-points) on 4 vCPUs, summing to 81 s.", "Our DFT code, r²SCAN+SOC single point with band energies (28 atoms, 36 k-points, with a search for the band edges over many further k-points): 43 s on 16 vCPUs (Intel Xeon)."]}}